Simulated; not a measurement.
{"formula": "NiPd3Se8", "space_group": "C2/m", "property": "one free layer's structure and bands, and the energy to peel it off the crystal", "method": {"name": "r²SCAN+rVV10, with HSE06 for the gap that is marked so", "program": "dft", "known_error": "In our tests its exfoliation energies lay within the wide scatter of measurements for three crystals and 35% under the one measurement for a fourth, the gaps of 11 monolayers were on average a fifth narrower than tunnelling spectra give on a substrate (which itself narrows them), and the ionisation energies of three dichalcogenides were within 0.15 eV of the usual values on a substrate, so that with the narrow gaps their affinities came out 0.4 to 0.6 eV too large, while wide-gap BN's ionisation energy was 1.5 eV too small. Those tests were all without HSE06."}, "notes": ["Energies are for each Å² that the layer has in the crystal.", "The layer's values leave out spin–orbit coupling.", "The shortest contact between the crystal's layers is Se–Se.", "The layer was relaxed with about 14 Å of vacuum between its images, keeping its symmetry, and wasn't tested for distortions or unstable vibrations. Its cell is converged to about 0.3% by its stress, with any steps made between relaxations in fixed cells.", "The space group and the ground state are the bulk crystal's, as are the sizes of the errors in the later notes, though their warnings about the method hold for the layer too."], "caution": "Some of these results are doubtful; see the notes after them.", "structure": {"free_layer": {"layer_group_in_its_standard_setting": "p-3m1", "cell": {"a": 7.238, "b": 7.238, "gamma": 120.0}, "columns": ["element", "x", "y", "height_Å"], "atoms": [["Ni", 0.0, 0.0, 0.0], ["Pd", 0.0, 0.5, 0.0], ["Pd", 0.5, 0.0, 0.0], ["Pd", 0.5, 0.5, 0.0], ["Se", 0.3333, 0.6667, -1.359], ["Se", 0.319, 0.1595, -1.3], ["Se", 0.8405, 0.1595, -1.3], ["Se", 0.8405, 0.681, -1.3], ["Se", 0.1595, 0.319, 1.3], ["Se", 0.1595, 0.8405, 1.3], ["Se", 0.681, 0.8405, 1.3], ["Se", 0.6667, 0.3333, 1.359]], "relaxed_in": "r²SCAN+rVV10"}, "bulk_crystal": {"cell": {"a": 9.824, "b": 7.406, "c": 8.073, "beta": 127.48}, "sites": [["Ni", "2a", 0, 0, 0], ["Pd", "2b", 0, 0.5, 0], ["Pd", "4f", 0.25, 0.25, 0.5], ["Se", "4i", 0.1994, 0, 0.6671], ["Se", "4i", 0.2886, 0, 0.3199], ["Se", "8j", 0.049, 0.2399, 0.8406]], "relaxed_in": "r²SCAN+rVV10", "starting_structure": "a calculated one from the Alexandria database"}}, "values": {"exfoliation_energy_meV_per_Å2": 29.7, "exfoliation_energy_meV_per_atom": 117, "layer_band_gap_eV": 0.59, "layer_gap_is_direct": false, "layer_least_direct_gap_eV": 1.04, "layer_valence_top_at": "Γ", "layer_conduction_bottom_at": "M", "layer_band_gap_hse06_eV": 0.9, "layer_ionisation_energy_eV": 5.56, "layer_electron_affinity_eV": 4.96, "layer_magnetic_order": "none", "layer_thickness_between_outermost_nuclei_Å": 2.72, "layer_strain_when_freed_percent": {"least": -2.3, "greatest": -2.2}, "layer_spacing_in_the_crystal_Å": 4.91, "shortest_contact_between_layers_Å": 3.13}, "ground_state": {"method": "r²SCAN+rVV10", "program": "dft", "energy_above_hull_meV_per_atom": 7, "magnetic_order": "none"}, "notes_on_the_results": {"notes": ["Where the edges lie is less sure than the gap, since other valleys may come close.", "In HSE06, by the DFT code, at the same positions and without spin–orbit coupling, the layer's gap is 0.90 eV, indirect by 0.57 eV. The crystal's gap in HSE06 is zero."]}, "run_times": {"this_property": ["r²SCAN+rVV10 single point, 12 runs (12 atoms): from 13 s (64 k-points, cell with vacuum) to 65 s (896 k-points) on 16 vCPUs (AMD EPYC), summing to 9.2 min.", "r²SCAN+rVV10 single point (12 atoms, 25 k-points, cell with vacuum): 38 s on 4 vCPUs (Intel Xeon).", "r²SCAN+rVV10 relaxation in a fixed cell, 4 runs (12 atoms, 64 k-points, cell with vacuum, 4 steps): 8 to 16 s each on 16 vCPUs (AMD EPYC), summing to 51 s.", "r²SCAN+rVV10 single point with band energies, 3 runs (12 atoms, 25 k-points, cell with vacuum): from 15 s (bands at 33 k-points) to 23 s (bands at 52 k-points) on 16 vCPUs (AMD EPYC), summing to 60 s.", "r²SCAN+rVV10 single point with band energies, 2 runs (12 atoms, 25 k-points, cell with vacuum): 22 s (bands at 7 k-points) and 24 s (bands at 11 k-points) on 4 vCPUs (AMD EPYC).", "HSE06 single point with band energies (12 atoms, 36 k-points, bands at 5 k-points, cell with vacuum): 82 s on 32 vCPUs (Intel Xeon).", "HSE06 single point with band energies (12 atoms, 75 k-points, bands at 10 k-points): 46 s on 16 vCPUs (AMD EPYC).", "HSE06 single point (12 atoms, 36 k-points, cell with vacuum): 45 s on 32 vCPUs (Intel Xeon).", "HSE06 single point (12 atoms, 75 k-points): 47 s on 16 vCPUs (Intel Xeon).", "Together these used 4.6 vCPU-hours."]}}